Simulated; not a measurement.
{"formula": "InGaF6", "space_group": "P-31c", "property": "Bader charges", "method": {"name": "r²SCAN, with Bader's analysis of the density", "program": "our DFT code", "known_error": "In our tests on over 100 crystals, our DFT code's and VASP's mean charges of an element differed by 0.01 e in the median, and by about 0.3 e at most, in perchlorates, where our DFT code's match a calculation with all the electrons."}, "notes": ["A Bader charge is not an oxidation state: in a salt it's usually smaller, and in an alloy it also counts how the atoms share the space.", "Our own script averages the atoms' charges, and gives any maximum of the density on a bond between two like atoms of a non-metal or metalloid to those atoms.", "The remaining notes are on the crystal's structure and ground state.", "The gap of a halide in r²SCAN is typically 25 to 35% too narrow, by our tests."], "caution": "The crystal's structure or ground state is in some doubt; see the notes after the results.", "structure": {"cell": {"a": 4.991, "c": 9.335}, "sites": [["In", "2c", "1/3", "2/3", 0.25], ["Ga", "2b", 0, 0, 0], ["F", "12i", 0.0145, 0.3153, 0.1179]], "relaxed_in": "r²SCAN", "starting_structure": "a calculated one from the Alexandria database"}, "values": {"mean_charges_e": {"In": 2.26, "Ga": 2.23, "F": -0.75}, "mean_basin_volumes_Å3": {"In": 11.1, "Ga": 6.4, "F": 13.8}}, "ground_state": {"method": "r²SCAN", "program": "our DFT code", "energy_above_hull_meV_per_atom": 7, "magnetic_order": "none"}, "notes_on_the_results": {"notes": ["The remaining notes are on the crystal's structure and ground state.", "The crystal lies 7 meV per atom above another structure of this formula, one from Alexandria in space group R-3."]}, "run_times": {"this_property": ["Our DFT code, r²SCAN single point with Bader charges (16 atoms, 256 k-points): 14 s on 4 vCPUs (AMD EPYC)."]}}